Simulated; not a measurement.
{"subject": "Segregation of Cl in place of Mo to the coincidence interface of tetragonal MoSi2(110) with TiN(001)", "series": ["Guests in place of Mo at the coincidence interface of tetragonal MoSi2(110) with TiN(001), in which the guest changes", "Cl in place of Mo at the interfaces of MoSi2 (C11b), in which the other material or the faces that meet changes"], "method": "Plane-wave PAW r²SCAN, at a cutoff of 510 eV, with no spin–orbit coupling, zero-point energy or entropy. The periodic cell has 204 sites and one guest for every 1.06 nm² of the interface, 9.0 Å from its images. Its size is fixed, and its second interface, whose atoms are held, is 13.7 Å away across the MoSi2. The learned potential PET-MAD proposed forms at the interface from 41 starts. r²SCAN relaxed 4 of those forms, mostly the likeliest to be lowest. The perfect crystal, in a cell of 81 sites, was searched likewise. Throughout, the perfect crystal included, the guest replaces one Mo atom. It may prefer another sort of site, which isn't compared here. A guest beside a vacancy wasn't tried, and a large one may lie lower there. Nor was it tried on the sites of the TiN or inside that, where it may lie lower. Relaxations ran to 0.015 eV/Å, looser than the program's default, on 4 k-points with a Gaussian smearing of 0.25 eV. Each energy is a single point on 22 k-points, at a smearing of 0.15 eV, with a search for lower electronic states, extrapolated to no smearing. In those the program solves a few k-points and interpolates to the rest, which isn't its default, and the search's trials take a coarser mesh. The other cells' meshes are about as dense. The other methods are such single points on r²SCAN's lowest structures, scaled to their own volume of MoSi2: PBEsol (480 eV, lengths × 0.9978) and RPBE (480 eV, lengths × 1.0101). Neighbours are an element's atoms up to 1.25 times as far as its nearest. A segregation energy is a form's energy less that of the guest's lowest form in the perfect crystal, so a negative one means that the interface binds it. The perfect crystal's lowest form was also relaxed in r²SCAN in a cell of 432 sites. That changes its lowest energy by -0.06 eV in r²SCAN, -0.04 eV in PBEsol and -0.05 eV in RPBE, and the segregation energies count from there. Whether the guest would dissolve or precipitate isn't tested.", "known_errors": "In our tests on 6 cases at interfaces, twice the area moved the lowest segregation energy by 0.04 eV on average (8% of the mean size, and at most 0.11 eV), and the change in the work of separation by 0.07 eV on average (8% of the mean size, and at most 0.18 eV). Harder searches on other potentials found a form over 0.05 eV lower, in the bulk or at the interface, in none of 20 random cases, and on the faces in 4 of 20. None of those tests had a compound wire or SiO2. In MoSi2 and WSi2 a defect's energy can converge slowly with the cell's size. So a weak binding's sign may differ at a lower coverage. ", "lab_check": "Too few measurements could be compared to pass or fail our segregation energies at interfaces. Against the only one, a loosely measured enthalpy at Al's interface with Al₂O₃, r²SCAN bound the guest too weakly, by 57% of the measured size.", "clean_interface": {"method": "r²SCAN", "surface_cells_of_wire_and_partner": [6, 12], "angle_between_their_shortest_lattice_vectors_deg": 1.7, "wire_strain_percent": 0, "partner_principal_strains_percent": [2.7, -3.8], "wire_thickness_A": 13.7, "partner_thickness_A": 9.2, "wire_atoms_in_a_full_layer": 18, "wire_atoms_added_at_the_interface": 0, "wires_outer_layers": [{"atoms": 18, "spacing_from_the_partners_first_layer_A": 2.57}], "pairs_across_the_interface": {"Mo-N": {"shortest_A": 2.45, "within_2.7_A": {"pairs_per_nm2": 3.8, "mean_A": 2.54}}, "Mo-Ti": {"shortest_A": 2.78, "within_3.77_A": {"pairs_per_nm2": 16.9, "mean_A": 3.21}}, "Si-N": {"shortest_A": 2.71}, "Si-Ti": {"shortest_A": 2.65, "within_3.25_A": {"pairs_per_nm2": 18.8, "mean_A": 2.9}}}, "work_of_separation_J_m2": 1.18, "work_of_parting_one_layer_within_the_wire_J_m2": 3.23, "found_by": "learned potentials' searches over translations and the number of the wire's formula units, with the lowest forms relaxed in r²SCAN. The orientation and termination were chosen, and the interface was kept sharp."}, "in_the_perfect_crystal": [{"form": "in place of Mo", "r²SCAN": {"site_without_the_guest": {"neighbours": "10 Si at a mean 2.60 Å and 4 Mo at a mean 3.20 Å", "Voronoi_volume_A3": 13.3}, "guest_off_that_site_A": 0.9, "guest_to_neighbours_A": {"Si": [2.08, 2.46, 2.46, 2.46, 2.46]}, "guest_Voronoi_volume_A3": 14.3, "largest_move_of_the_host_A": 0.36, "guest_Bader_charge_e": -1.06}}], "at_the_interface": [{"form": "in place of Mo, 0.8 Å from the plane (the roomiest site)", "such_places_per_nm2": 1.88, "r²SCAN": {"site_without_the_guest": {"neighbours": "8 Si at a mean 2.62 Å, 1 N at a mean 2.62 Å, 3 Ti at a mean 3.19 Å and 2 Mo at a mean 3.22 Å", "Voronoi_volume_A3": 14.1}, "guest_off_that_site_A": 1.04, "guest_to_neighbours_A": {"Si": [2.34, 2.53, 2.88, 2.9], "Ti": [2.36], "N": [2.85, 3.02, 3.13, 3.17]}, "guest_Voronoi_volume_A3": 17.0, "largest_move_of_the_host_A": 0.97, "guest_Bader_charge_e": -0.82, "segregation_energy_eV": -4.69}}, {"form": "in place of Mo, 0.8 Å from the plane", "such_places_per_nm2": 1.88, "r²SCAN": {"site_without_the_guest": {"neighbours": "8 Si at a mean 2.57 Å, 1 Ti at a mean 2.78 Å, 2 Mo at a mean 3.12 Å and 4 N at a mean 3.56 Å", "Voronoi_volume_A3": 13.8}, "guest_off_that_site_A": 0.93, "guest_to_neighbours_A": {"Si": [2.29, 2.56, 2.71], "Ti": [2.35], "N": [2.88, 2.96, 3.09, 3.24]}, "guest_Voronoi_volume_A3": 16.3, "largest_move_of_the_host_A": 0.73, "guest_Bader_charge_e": -0.83, "segregation_energy_eV": -4.38}}, {"form": "in place of Mo, 0.7 Å from the plane", "such_places_per_nm2": 1.88, "r²SCAN": {"site_without_the_guest": {"neighbours": "1 N at a mean 2.45 Å, 8 Si at a mean 2.62 Å, 3 Ti at a mean 3.10 Å and 2 Mo at a mean 3.22 Å", "Voronoi_volume_A3": 13.6}, "guest_off_that_site_A": 1.23, "guest_to_neighbours_A": {"Ti": [2.3], "Si": [2.35, 2.41, 2.88, 2.92], "N": [2.74, 2.86, 3.22, 3.28]}, "guest_Voronoi_volume_A3": 15.9, "largest_move_of_the_host_A": 0.64, "guest_Bader_charge_e": -0.81, "segregation_energy_eV": -2.89}}, {"form": "in place of Mo, 3.4 Å from the plane (the tightest site)", "such_places_per_nm2": 1.88, "r²SCAN": {"site_without_the_guest": {"neighbours": "10 Si at a mean 2.60 Å and 4 Mo at a mean 3.17 Å", "Voronoi_volume_A3": 13.1}, "guest_off_that_site_A": 0.92, "guest_to_neighbours_A": {"Si": [2.07, 2.35, 2.55, 2.56]}, "guest_Voronoi_volume_A3": 15.0, "largest_move_of_the_host_A": 0.81, "guest_Bader_charge_e": -1.02, "segregation_energy_eV": -0.65}}], "lowest_form": {"segregation_energy_eV": {"r²SCAN": -4.69, "PBEsol": -4.22, "RPBE": -4.21}, "agreement": "The methods agree on the sign. In r²SCAN, PBEsol and RPBE the interface binds the guest. They span 0.48 eV, or 10% of the largest."}, "cohesion": {"method": "The cell is parted between its two materials by 13 Å of vacuum, with a dipole correction, and relaxed. The change in the work of separation is the guest's energy on the faces less that in its lowest form at the interface (Rice and Wang's measure), so a positive one strengthens it and a negative one embrittles it. This is ideal brittle parting, with no plasticity, and it matters only as far as the guest gathers there. r²SCAN relaxed 4 of the potential's forms on the faces. The two materials stay joined at the cell's second interface.", "lab_check": "This sort missed its lab check, of the sign of a guest's effect on adhesion. With the guest in the lowest form that counted on either face, r²SCAN (in some cases r²SCAN+rVV10) had the right sign in 12 of 13 cases where it lowers a measured adhesion, and in 6 of 11 where it raises one (3 of 11 before we found values on oxides' faces unsound, and stopped counting them). With the guest kept on the wire's face those were 9 of 13 and 9 of 11. Most of the measurements are loose, and a bare face can be far more reactive than a real one.", "doubts": ["Some of these results are doubtful; see the notes after them."], "with_the_guest_on_the_face_of_the_wire": {"form": "2.1 Å beyond the outermost plane of the face of MoSi2, with one Mo site left empty 2.9 Å away", "r²SCAN": {"site_without_the_guest": {"neighbours": "8 Si at a mean 2.58 Å and 2 Mo at a mean 3.15 Å"}, "guest_off_that_site_A": 2.9, "guest_to_neighbours_A": {"Si": [2.16]}, "largest_move_of_the_host_A": 0.29, "guest_Bader_charge_e": -0.77, "change_in_work_function_eV": 0.36, "segregation_energy_eV": -6.7}, "change_in_work_of_separation_eV_per_guest": {"r²SCAN": -2.0, "PBEsol": -1.87, "RPBE": -2.18}, "at_this_coverage": {"r²SCAN": {"J_m2": -0.3, "percent_of_the_clean_work": -25.6}}, "agreement": "The methods agree on the sign. In r²SCAN, PBEsol and RPBE it lowers the work of this parting, which isn't the easiest. They span 0.31 eV, or 14% of the largest."}, "with_the_guest_on_the_face_of_the_other_material": {"form": "2.4 Å beyond the outermost plane of the face of TiN, with one Mo site left empty on the other face", "r²SCAN": {"site_without_the_guest": {"neighbours": "8 Si at a mean 2.58 Å and 2 Mo at a mean 3.15 Å"}, "guest_to_neighbours_A": {"Ti": [2.35], "N": [3.23, 3.24, 3.3, 3.31]}, "largest_move_of_the_host_A": 0.25, "guest_Bader_charge_e": -0.71, "change_in_work_function_eV": 1.01, "segregation_energy_eV": -7.57}, "change_in_work_of_separation_eV_per_guest": {"r²SCAN": -2.88, "PBEsol": -2.44, "RPBE": -2.83}, "at_this_coverage": {"r²SCAN": {"J_m2": -0.43, "percent_of_the_clean_work": -36.8}}, "agreement": "The methods agree on the sign. In r²SCAN, PBEsol and RPBE it lowers the work of separation of the interface. They span 0.44 eV, or 15% of the largest."}, "notes_on_the_results": {"doubts": ["A form on the MoSi2 that relaxed about 0.1 eV lower than the one given there isn't counted, since in it the guest and another defect lie apart."]}}, "structure": {"about": "The lowest form at the interface, relaxed in r²SCAN, in Å, from the guest outwards. The interface is normal to z.", "cell": [[9.035, 0.0, 0.0], [-2.291, 11.755, 0.0], [0.0, 0.0, 22.87]], "atoms": "Cl 0.00 0.00 0.00; Si -1.91 -1.31 0.30; Ti -0.07 0.34 2.34; Si -1.89 1.65 0.27; N 1.20 -1.13 2.32; Si -0.21 -0.56 -2.82; Si 1.02 -2.69 -0.36; N -1.80 -1.17 2.12; Si 0.88 2.85 -0.60; N 1.38 1.74 2.20; N -1.67 1.70 2.08; Si 1.95 0.69 -2.62; Si 3.11 -1.25 -0.42; Ti 2.85 0.26 1.80; Ti -0.35 -2.66 2.16; Si 3.08 1.49 -0.46; Mo -0.21 2.07 -2.81; Si -2.42 0.69 -2.62; Mo -3.69 0.13 -0.58; Mo 2.03 -1.92 -2.66; Ti 0.02 3.28 2.19; Ti -3.35 0.25 2.22; Mo -1.40 -3.80 -0.37; Si -0.24 -3.15 -2.61; Ti 2.53 -2.57 2.04; Mo -2.48 -1.92 -2.72; Mo -1.38 4.04 -0.34; N -0.25 0.32 4.31; Si -3.73 -2.47 -0.60; Ti 1.21 -1.15 4.35; Si -3.80 2.77 -0.48; Ti 2.92 3.13 2.12; N 0.99 -4.10 2.26; Si 2.03 3.34 -2.78; Ti -1.87 -1.18 4.28; Ti 1.38 1.79 4.32; Si -2.46 3.30 -2.65; Ti -1.68 1.79 4.27; N 4.19 -1.22 2.29; N -1.99 -4.09 2.05; Ti -3.53 -2.80 2.18; N -0.42 -2.63 4.26; Ti -3.12 3.33 2.20; Mo 0.92 0.00 -5.00; Si 4.28 -0.58 -2.73; Mo 3.26 -3.93 -0.42; N 2.78 0.31 4.30; Mo 3.12 4.05 -0.66; Si 0.87 -5.12 -0.43; N -1.49 4.63 2.07; Si -1.35 -1.29 -4.99; Si -1.35 1.33 -4.98; N -0.07 3.26 4.23; Si -0.25 4.63 -2.71; N -3.27 0.31 4.27; N 1.49 4.69 2.19; Si 0.94 5.30 -0.55; N -4.67 1.75 2.25; Si 2.05 -4.52 -2.69; N 2.58 -2.64 4.30; Si 0.93 -2.59 -4.96; Si 0.90 2.62 -4.98; Si -2.44 -4.48 -2.72; Mo -4.78 2.02 -2.72; Ti -0.54 -5.55 1.92; Ti 0.98 -4.10 4.27; Si 4.29 -3.23 -2.74; Si 3.17 1.33 -4.95; Si 3.16 -1.29 -4.97; N 3.93 -4.12 2.05; N -3.45 -2.64 4.27; N 2.94 3.27 4.25; Ti 4.17 -1.16 4.33; Mo -3.60 0.02 -4.96; N -3.09 3.27 4.25; Ti -2.03 -4.12 4.25; Ti 2.33 -5.57 1.91; Ti -0.25 0.35 6.36; Mo -0.20 -5.81 -2.68; Mo -1.32 -3.90 -4.96; Si -3.66 5.33 -0.53; Mo -1.36 3.96 -4.97; Ti 1.53 4.74 4.26; Ti -1.49 4.76 4.29; Ti -4.69 1.77 4.27; Si -3.57 -2.57 -4.94; N 1.18 -1.12 6.45; Si -3.61 2.62 -4.96; N -1.85 -1.13 6.43; N 1.35 1.82 6.42; N -1.67 1.83 6.40; N -4.48 4.74 2.20; Ti -0.45 -2.63 6.40; N -0.61 -5.56 4.25; Ti 2.81 0.38 6.45; Mo 3.17 -3.88 -4.96; Mo 3.17 3.95 -5.00; Ti 3.97 -4.10 4.29; Ti -0.07 3.31 6.36; Ti -3.28 0.35 6.39; Si -4.75 4.63 -2.78; Si 0.92 -5.20 -4.98; Si -0.19 -0.67 -7.23; Si 0.91 5.26 -4.99; N 2.39 -5.56 4.23; Ti 2.58 -2.60 6.47; Mo -0.20 1.94 -7.23; Si 2.04 0.62 -7.24; Si 5.46 -5.21 -0.60; Si -2.47 0.63 -7.22; N 0.98 -4.06 6.44; Mo 4.30 -5.79 -2.76; Ti -3.44 -2.62 6.44; Ti 2.95 3.28 6.40; N 4.17 -1.14 6.47; Mo 2.07 -1.99 -7.24; Ti -4.51 4.75 4.28; Ti -3.13 3.28 6.38; Mo -2.44 -1.99 -7.23; N -2.04 -4.07 6.47; Si -0.19 -3.28 -7.23; Ti 5.31 -5.71 2.10; Si -3.59 5.26 -4.99; N -1.50 4.77 6.40; N 1.51 4.77 6.42; N -4.68 1.82 6.43; Si 2.06 3.25 -7.23; Si -2.45 3.26 -7.22; Si 4.33 -0.67 -7.22; N -0.26 0.40 8.44; Ti -0.62 -5.51 6.45; Si -0.22 4.55 -7.24; N 3.99 -4.06 6.48; Ti 1.12 -1.07 8.49; Ti 2.39 -5.49 6.41; Ti -1.79 -1.01 8.54; Ti 1.32 1.84 8.49; N -0.38 -2.53 8.42; Si 2.08 -4.58 -7.23; Mo -4.72 1.94 -7.21; N 5.40 -5.55 4.26; Ti -1.66 1.87 8.49; Si -2.42 -4.58 -7.23; N 2.78 0.39 8.45; Si 4.32 -3.29 -7.22; N -3.27 0.39 8.41; Si 5.45 -5.20 -4.99; N -0.08 3.30 8.44; N -4.51 4.78 6.45; N 2.55 -2.51 8.64; N 2.93 3.32 8.41; Mo 0.94 -0.09 -9.48; Mo 2.04 5.87 -7.23; N -3.13 3.31 8.45; N -3.37 -2.52 8.63; Ti 4.21 -1.13 8.56; Mo -2.47 5.87 -7.25; Si -1.31 1.25 -9.48; Si -1.33 -1.36 -9.53; Ti -1.89 -3.92 8.70; Si -4.73 4.55 -7.24; Ti 0.97 -4.03 8.89; Ti -1.46 4.77 8.49; Ti 1.44 4.71 8.54; Si 0.93 2.55 -9.49; Si 0.97 -2.67 -9.54; Si 3.18 1.25 -9.44; Ti 5.39 -5.52 6.43; Mo -3.57 -0.09 -9.44; Ti -4.69 1.85 8.76; Si 3.18 -1.38 -9.52; N -0.60 -5.54 8.64; N 2.33 -5.52 8.42; Mo -1.32 3.89 -9.48; Ti 3.83 -4.13 8.70; Mo -1.29 -3.96 -9.51; Si -3.56 2.55 -9.44; Si -3.56 -2.65 -9.48; Mo 3.20 3.89 -9.45; Mo 3.20 -3.99 -9.51; Ti -4.56 4.84 8.56; Si 0.95 5.15 -9.53; Si 0.95 -5.29 -9.54; Si -0.16 -0.72 11.06; Si 2.06 0.56 11.11; Si -2.45 0.58 11.13; Si -3.55 5.18 -9.53; Mo -0.17 1.85 11.28; Mo 2.13 -2.11 11.03; N 5.32 -5.53 8.63; Si -0.24 -3.28 11.10; Mo -2.50 -2.06 11.12; Si 2.10 3.12 11.13; Si -2.40 3.15 11.11; Si -0.19 4.42 11.06; Si 4.32 -0.64 11.18; Si 5.47 -5.31 -9.48; Si 2.19 -4.77 11.10; Si -2.42 -4.65 11.25; Mo -4.69 1.85 11.37; Si 4.37 -3.40 11.25; Mo 2.16 5.77 11.12; Mo -2.48 5.81 11.03; Si -4.67 4.34 11.18"}, "run_times": ["relaxations with the learned potential PET-MAD, which propose the guest's sites, 3 runs (81 to 204 atoms): 62 to 309 s each on 16 vCPUs (AMD EPYC, Intel Xeon).", "r²SCAN relaxation, 13 runs (81 to 204 atoms): 67 to 2,331 s each on 8 vCPUs (AMD EPYC, Intel Xeon).", "r²SCAN single point, with a search for lower electronic states, in the DFT code, 4 runs (81 atoms): 213 to 780 s each on 8 vCPUs (AMD EPYC, Intel Xeon).", "PBEsol stresses of the perfect crystal, for its lattice, in the DFT code (3 atoms): 20 s on 16 vCPUs (AMD EPYC).", "PBEsol single point, with a search for lower electronic states, in the DFT code, 4 runs (81 atoms): 126 to 357 s each on 8 vCPUs (AMD EPYC, Intel Xeon).", "RPBE stresses of the perfect crystal, for its lattice, in the DFT code (3 atoms): 19 s on 16 vCPUs (AMD EPYC).", "RPBE single point, with a search for lower electronic states, in the DFT code, 4 runs (81 atoms): 143 to 208 s each on 8 vCPUs (AMD EPYC).", "r²SCAN single point, with a search for lower electronic states, in the DFT code, 5 runs (204 atoms): 1,050 to 2,669 s each on 16 vCPUs (AMD EPYC, Intel Xeon).", "PBEsol single point, with a search for lower electronic states, in the DFT code, 5 runs (204 to 432 atoms): 23 to 43 s each on one H100.", "PBEsol single point, with a search for lower electronic states, in the DFT code, 2 runs (204 atoms): 29 to 38 s each on one H200.", "RPBE single point, with a search for lower electronic states, in the DFT code, 5 runs (204 to 432 atoms): 28 to 55 s each on one H100.", "RPBE single point, with a search for lower electronic states, in the DFT code, 2 runs (204 atoms): 25 to 37 s each on one H200.", "r²SCAN relaxation (204 atoms): 15 s on one H200.", "r²SCAN relaxation, 5 runs (204 atoms): 283 to 1,046 s each on 16 vCPUs (AMD EPYC, Intel Xeon).", "r²SCAN single point, with a search for lower electronic states, in the DFT code (204 atoms): 80 s on one H200.", "r²SCAN relaxation, 2 runs (204 to 432 atoms): 16 to 18 s each on one H100.", "r²SCAN single point, with a search for lower electronic states, in the DFT code, 4 runs (204 to 432 atoms): 69 to 94 s each on one H100.", "rev-vdW-DF2 stresses of the perfect crystal, for its lattice, in the DFT code (3 atoms): 36 s on 16 vCPUs (Intel Xeon).", "rev-vdW-DF2 single point, with a search for lower electronic states, in the DFT code, 2 runs (81 atoms): 119 to 146 s each on 8 vCPUs (AMD EPYC).", "rev-vdW-DF2 single point, with a search for lower electronic states, in the DFT code, 2 runs (432 atoms): 34 to 37 s each on one H100."]}